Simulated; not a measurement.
{"series": "AlN with n Zn on cation sites and n Hf on cation sites, in a cell of 48 formula units, as a film at -1% strain", "what_changes": "the number n", "about": "These values are gathered from the members' own records, and the series may have further members that aren't given here. A pair of members is compared in the methods that have both. The methods disagree on it if two put it in opposite orders, each by more than any stated margin, and it's otherwise too close to tell if one is within that margin. Signs are counted likewise. A percentage is null where the mean size is within the margin. Agreement between methods doesn't show that they're right.", "quantities": [{"quantity": "the wurtzite phase's gap, in eV", "methods_and_checks": ["DFT, from structures that the learned potential PET-MAD proposed. Each semilocal functional has its own relaxations, and any other method is a single point on those of r²SCAN+rVV10. A film is a bulk cell, strained from its own composition's stress-free wurtzite phase. The gap counts a defect's level. The nearest checks against measurements follow. The HSE06 gap, against AlScN, AlBN, AlYN and ZnMgO films: 12% off on 13 values (mark 10%); the changes are 39% off; 7 of 8 go the right way. This missed our marks."], "members": [{"member": "n = 0 (Al48N48)", "r²SCAN+rVV10": 5.11, "r²SCAN": 5.12, "PBEsol": 4.32, "LDA": 4.63, "HSE06": 5.85, "G₀W₀@r²SCAN": 6.65}, {"member": "n = 4 (Al40Zn4Hf4N48)", "r²SCAN+rVV10": 2.92, "r²SCAN": 2.95, "PBEsol": 2.52, "LDA": 2.5, "HSE06": 3.74}, {"member": "n = 8 (Al32Zn8Hf8N48)", "r²SCAN+rVV10": 2.31, "r²SCAN": 2.34, "PBEsol": 1.94, "LDA": 1.9, "HSE06": 3.1}], "agreement": {"margin": 0.03, "all methods": {"on_each_member's_sign": {"agree": 3, "disagree": 0}, "on_each_pair's_order": {"agree": 3, "disagree": 0}}, "r²SCAN against r²SCAN+rVV10": {"on_each_member's_sign": {"agree": 3, "disagree": 0}, "on_each_pair's_order": {"agree": 3, "disagree": 0}, "mean_difference": 0.0233, "mean_absolute_difference_as_percent_of_the_mean_size": 0.7, "mean_absolute_difference_in_changes_between_members_as_percent_of_their_mean_size": 0.7}, "PBEsol against r²SCAN+rVV10": {"on_each_member's_sign": {"agree": 3, "disagree": 0}, "on_each_pair's_order": {"agree": 3, "disagree": 0}, "mean_difference": -0.52, "mean_absolute_difference_as_percent_of_the_mean_size": 15.1, "mean_absolute_difference_in_changes_between_members_as_percent_of_their_mean_size": 15.0}, "LDA against r²SCAN+rVV10": {"on_each_member's_sign": {"agree": 3, "disagree": 0}, "on_each_pair's_order": {"agree": 3, "disagree": 0}, "mean_difference": -0.437, "mean_absolute_difference_as_percent_of_the_mean_size": 12.7, "mean_absolute_difference_in_changes_between_members_as_percent_of_their_mean_size": 2.5}, "HSE06 against r²SCAN+rVV10": {"on_each_member's_sign": {"agree": 3, "disagree": 0}, "on_each_pair's_order": {"agree": 3, "disagree": 0}, "mean_difference": 0.783, "mean_absolute_difference_as_percent_of_the_mean_size": 22.7, "mean_absolute_difference_in_changes_between_members_as_percent_of_their_mean_size": 2.9}}}, {"quantity": "the barrier to uniform reversal by the layered hexagonal structure, in meV per formula unit", "methods_and_checks": ["DFT, from structures that the learned potential PET-MAD proposed. Each semilocal functional has its own relaxations, and any other method is a single point on those of r²SCAN+rVV10. A film is a bulk cell, strained from its own composition's stress-free wurtzite phase. A barrier is its top over the starting state, so it leaves out the larger climb from any lower structure on the way. Barriers have no measured values. The nearest checks against measurements follow, for r²SCAN+rVV10. The steepest slope of a uniform reversal's energy against its polarisation, in stress-free cells, against alloy films' coercive fields: 4.0 times as large on 9 values (mark 50%). This missed our marks. In clamped AlScN it's 6 times. Films switch by nuclei and moving walls. That slope's relative changes, against those of coercive fields: the changes are 39% off; 12 of 14 go the right way. This met our marks."], "members": [{"member": "n = 0 (Al48N48)", "r²SCAN+rVV10": 519.0, "r²SCAN": 522.8, "PBEsol": 478.8, "LDA": 490.9, "HSE06": 514.1, "RPA@r²SCAN": 517.4}, {"member": "n = 4 (Al40Zn4Hf4N48)", "r²SCAN+rVV10": 430.8, "r²SCAN": 433.4, "PBEsol": 394.0, "LDA": 404.9, "HSE06": 429.5}, {"member": "n = 8 (Al32Zn8Hf8N48)", "r²SCAN+rVV10": 383.6, "r²SCAN": 387.0, "PBEsol": 349.6, "LDA": 358.5, "HSE06": 387.5}], "agreement": {"margin": 2.0, "all methods": {"on_each_member's_sign": {"agree": 3, "disagree": 0}, "on_each_pair's_order": {"agree": 3, "disagree": 0}}, "r²SCAN against r²SCAN+rVV10": {"on_each_member's_sign": {"agree": 3, "disagree": 0}, "on_each_pair's_order": {"agree": 3, "disagree": 0}, "mean_difference": 3.27, "mean_absolute_difference_as_percent_of_the_mean_size": 0.7, "mean_absolute_difference_in_changes_between_members_as_percent_of_their_mean_size": 0.9}, "PBEsol against r²SCAN+rVV10": {"on_each_member's_sign": {"agree": 3, "disagree": 0}, "on_each_pair's_order": {"agree": 3, "disagree": 0}, "mean_difference": -37.0, "mean_absolute_difference_as_percent_of_the_mean_size": 8.3, "mean_absolute_difference_in_changes_between_members_as_percent_of_their_mean_size": 4.6}, "LDA against r²SCAN+rVV10": {"on_each_member's_sign": {"agree": 3, "disagree": 0}, "on_each_pair's_order": {"agree": 3, "disagree": 0}, "mean_difference": -26.4, "mean_absolute_difference_as_percent_of_the_mean_size": 5.9, "mean_absolute_difference_in_changes_between_members_as_percent_of_their_mean_size": 2.2}, "HSE06 against r²SCAN+rVV10": {"on_each_member's_sign": {"agree": 3, "disagree": 0}, "on_each_pair's_order": {"agree": 3, "disagree": 0}, "mean_difference": -0.767, "mean_absolute_difference_as_percent_of_the_mean_size": 0.8, "mean_absolute_difference_in_changes_between_members_as_percent_of_their_mean_size": 6.5}}}, {"quantity": "the barrier on the lowest free path found, in meV per formula unit", "methods_and_checks": ["DFT, from structures that the learned potential PET-MAD proposed. Each semilocal functional has its own relaxations, and any other method is a single point on those of r²SCAN+rVV10. A film is a bulk cell, strained from its own composition's stress-free wurtzite phase. A barrier is its top over the starting state, so it leaves out the larger climb from any lower structure on the way. On a free path the rows of atoms needn't reverse in step, so its barrier depends on the cell's size. The main method is r²SCAN+rVV10. The other methods have only the saddle that is highest in the main one. Barriers have no measured values. The nearest checks against measurements follow, for r²SCAN+rVV10. The steepest slope of a uniform reversal's energy against its polarisation, in stress-free cells, against alloy films' coercive fields: 4.0 times as large on 9 values (mark 50%). This missed our marks. In clamped AlScN it's 6 times. Films switch by nuclei and moving walls. That slope's relative changes, against those of coercive fields: the changes are 39% off; 12 of 14 go the right way. This met our marks."], "members": [{"member": "n = 0 (Al48N48)", "r²SCAN+rVV10": 101.4, "r²SCAN": 97.4, "PBEsol": 99.2, "LDA": 103.2, "HSE06": 98.3}, {"member": "n = 4 (Al40Zn4Hf4N48)", "r²SCAN+rVV10": 90.1, "r²SCAN": 85.9, "PBEsol": 87.4, "LDA": 91.3, "HSE06": 85.9}, {"member": "n = 8 (Al32Zn8Hf8N48)", "r²SCAN+rVV10": 79.1, "r²SCAN": 75.4, "PBEsol": 77.0, "LDA": 80.1, "HSE06": 73.9}], "agreement": {"margin": 2.0, "all methods": {"on_each_member's_sign": {"agree": 3, "disagree": 0}, "on_each_pair's_order": {"agree": 3, "disagree": 0}}, "r²SCAN against r²SCAN+rVV10": {"on_each_member's_sign": {"agree": 3, "disagree": 0}, "on_each_pair's_order": {"agree": 3, "disagree": 0}, "mean_difference": -3.97, "mean_absolute_difference_as_percent_of_the_mean_size": 4.4, "mean_absolute_difference_in_changes_between_members_as_percent_of_their_mean_size": 2.2}, "PBEsol against r²SCAN+rVV10": {"on_each_member's_sign": {"agree": 3, "disagree": 0}, "on_each_pair's_order": {"agree": 3, "disagree": 0}, "mean_difference": -2.33, "mean_absolute_difference_as_percent_of_the_mean_size": 2.6, "mean_absolute_difference_in_changes_between_members_as_percent_of_their_mean_size": 2.7}, "LDA against r²SCAN+rVV10": {"on_each_member's_sign": {"agree": 3, "disagree": 0}, "on_each_pair's_order": {"agree": 3, "disagree": 0}, "mean_difference": 1.33, "mean_absolute_difference_as_percent_of_the_mean_size": 1.5, "mean_absolute_difference_in_changes_between_members_as_percent_of_their_mean_size": 3.6}, "HSE06 against r²SCAN+rVV10": {"on_each_member's_sign": {"agree": 3, "disagree": 0}, "on_each_pair's_order": {"agree": 3, "disagree": 0}, "mean_difference": -4.17, "mean_absolute_difference_as_percent_of_the_mean_size": 4.6, "mean_absolute_difference_in_changes_between_members_as_percent_of_their_mean_size": 9.4}}}, {"quantity": "the polarisation that reverses by the layered hexagonal structure, in μC/cm²", "methods_and_checks": ["DFT, from structures that the learned potential PET-MAD proposed. Each semilocal functional has its own relaxations, and any other method is a single point on those of r²SCAN+rVV10. A film is a bulk cell, strained from its own composition's stress-free wurtzite phase. The nearest checks against measurements follow, for r²SCAN+rVV10. The polarisation, against the remanent one of AlScN, AlBN, AlYN, AlGdN, GaScN and ZnMgO films: 7% off on 15 values (mark 10%); the changes are 37% off; 6 of 6 go the right way. This met our marks."], "members": [{"member": "n = 0 (Al48N48)", "r²SCAN+rVV10": 139.8, "r²SCAN": 139.5, "PBEsol": 138.8, "LDA": 141.1}, {"member": "n = 4 (Al40Zn4Hf4N48)", "r²SCAN+rVV10": 131.0, "r²SCAN": 130.8, "PBEsol": 130.1, "LDA": 132.2}, {"member": "n = 8 (Al32Zn8Hf8N48)", "r²SCAN+rVV10": 126.2, "r²SCAN": 126.1, "PBEsol": 125.5, "LDA": 127.3}], "agreement": {"margin": 0.3, "all methods": {"on_each_member's_sign": {"agree": 3, "disagree": 0}, "on_each_pair's_order": {"agree": 3, "disagree": 0}}, "r²SCAN against r²SCAN+rVV10": {"on_each_member's_sign": {"agree": 3, "disagree": 0}, "on_each_pair's_order": {"agree": 3, "disagree": 0}, "mean_difference": -0.2, "mean_absolute_difference_as_percent_of_the_mean_size": 0.2, "mean_absolute_difference_in_changes_between_members_as_percent_of_their_mean_size": 1.5}, "PBEsol against r²SCAN+rVV10": {"on_each_member's_sign": {"agree": 3, "disagree": 0}, "on_each_pair's_order": {"agree": 3, "disagree": 0}, "mean_difference": -0.867, "mean_absolute_difference_as_percent_of_the_mean_size": 0.7, "mean_absolute_difference_in_changes_between_members_as_percent_of_their_mean_size": 2.2}, "LDA against r²SCAN+rVV10": {"on_each_member's_sign": {"agree": 3, "disagree": 0}, "on_each_pair's_order": {"agree": 3, "disagree": 0}, "mean_difference": 1.2, "mean_absolute_difference_as_percent_of_the_mean_size": 0.9, "mean_absolute_difference_in_changes_between_members_as_percent_of_their_mean_size": 1.5}}}]}